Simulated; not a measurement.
{"formula": "Li2C6H4O8S2·2H2O", "space_group": "P-1", "property": "phonon spectrum", "method": {"name": "harmonic phonons by finite displacements in r²SCAN+rVV10", "program": "The DFT code for the forces and phonopy 4.13 for the interpolation, with our own scripts for the force constants and sums", "known_error": "In our tests of r²SCAN on insulators without moments, the highest optical frequency at Γ, without any longitudinal shift, was typically 1.3% from the measured one (91 crystals) and the entropy at 298 K 1.2% (62), with nine in ten within about 6 and 4%, but one soft polar mode was 30% too low."}, "notes": ["The force constants are from frozen waves at 12 distinct wavevectors, on a superlattice that is at least 14 Å across.", "The LO–TO splitting is from Born charges and ε∞ found by perturbation theory with r²SCAN.", "The optical frequencies at Γ are without the shift of the longitudinal modes.", "The sums over the modes are given whether or not the crystal survives to each temperature, and leave out anharmonicity and thermal expansion.", "An instability between the calculated wavevectors could be missed, as could a weak one to a uniform strain.", "The Debye temperature is that of a Debye spectrum with the same mean frequency, and can lie far from the usual one, which rests on the sound waves.", "Wavevectors q are in the reciprocal axes of the conventional cell.", "The remaining notes are on the crystal's structure and ground state.", "The gap in r²SCAN+rVV10 is typically 20 to 30% too narrow, by our tests."], "caution": "Some of these results are doubtful; see the notes after them.", "structure": {"cell": {"a": 4.686, "b": 7.057, "c": 8.341, "alpha": 92.62, "beta": 95.51, "gamma": 101.29}, "sites": [["Li", "2i", 0.1804, 0.3529, 0.4726], ["H", "2i", 0.0032, 0.0753, 0.2818], ["H", "2i", 0.2344, 0.9757, 0.6078], ["H", "2i", 0.3348, 0.8078, 0.9541], ["H", "2i", 0.3718, 0.7324, 0.6853], ["C", "2i", 0.4065, 0.6729, 0.9729], ["C", "2i", 0.4048, 0.5984, 0.1241], ["C", "2i", 0.5022, 0.5744, 0.8471], ["O", "2i", 0.11, 0.8623, 0.6471], ["O", "2i", 0.0796, 0.5903, 0.3586], ["O", "2i", 0.1892, 0.8893, 0.2162], ["O", "2i", 0.4387, 0.2068, 0.5987], ["O", "2i", 0.5074, 0.641, 0.6972], ["S", "2i", 0.298, 0.7291, 0.2853]], "relaxed_in": "r²SCAN+rVV10", "starting_structure": "a measured one from the Crystallography Open Database"}, "values": {"has_imaginary_modes": null, "highest_frequency_cm-1": 3567, "optical_frequencies_at_gamma_cm-1": [72, 86, 117, 122, 139, 149, 161, 178, 185, 190, 199, 216, 240, 244, 248, 274, 292, 300, 325, 333, 344, 357, 359, 373, 379, 384, 416, 426, 449, 459, 482, 484, 498, 509, 538, 543, 562, 564, 607, 622, 623, 669, 674, 690, 731, 745, 750, 787, 835, 876, 887, 894, 909, 983, 1025, 1080, 1110, 1140, 1157, 1222, 1230, 1248, 1256, 1316, 1317, 1412, 1433, 1450, 1556, 1632, 1642, 1670, 1681, 3181, 3194, 3194, 3195, 3420, 3428, 3550, 3552], "highest_longitudinal_frequency_at_gamma_cm-1": 3567, "frequencies_at_zone_boundary_cm-1": {"q = (0, 0, 1/2)": [26, 54, 59, 80, 106, 115, 131, 141, 148, 156, 170, 174, 187, 196, 219, 237, 246, 256, 262, 289, 314, 318, 320, 352, 358, 369, 373, 386, 391, 411, 421, 445, 460, 494, 499, 500, 522, 537, 543, 554, 568, 618, 624, 639, 667, 678, 692, 731, 743, 759, 782, 841, 879, 892, 894, 908, 985, 1034, 1082, 1116, 1142, 1157, 1225, 1232, 1257, 1257, 1315, 1316, 1411, 1437, 1468, 1556, 1632, 1641, 1669, 1685, 3190, 3191, 3194, 3194, 3420, 3428, 3551, 3554], "q = (0, 1/2, 0)": [33, 60, 75, 87, 104, 116, 126, 140, 143, 157, 165, 182, 184, 212, 224, 232, 240, 246, 260, 282, 298, 317, 336, 346, 363, 364, 376, 384, 394, 431, 434, 446, 464, 482, 487, 504, 505, 530, 537, 556, 564, 602, 629, 642, 667, 669, 688, 725, 747, 759, 783, 839, 876, 889, 902, 912, 984, 1031, 1078, 1111, 1152, 1157, 1225, 1230, 1255, 1268, 1316, 1322, 1412, 1433, 1457, 1555, 1634, 1643, 1669, 1698, 3192, 3195, 3198, 3214, 3420, 3440, 3551, 3560], "q = (0, 1/2, 1/2)": [58, 67, 85, 89, 99, 114, 124, 146, 153, 159, 173, 182, 189, 206, 225, 230, 231, 237, 262, 267, 305, 315, 326, 358, 359, 369, 374, 391, 401, 426, 434, 448, 459, 486, 493, 495, 512, 535, 536, 546, 567, 621, 626, 629, 666, 667, 689, 729, 744, 756, 789, 837, 879, 885, 907, 909, 987, 1028, 1081, 1111, 1155, 1156, 1219, 1231, 1251, 1273, 1315, 1321, 1410, 1437, 1459, 1556, 1637, 1643, 1674, 1683, 3187, 3193, 3195, 3218, 3422, 3433, 3552, 3554], "q = (1/2, 0, 1/2)": [61, 72, 79, 99, 110, 117, 134, 140, 150, 163, 181, 185, 191, 211, 212, 226, 240, 246, 260, 261, 293, 309, 326, 342, 350, 368, 371, 389, 407, 418, 438, 441, 464, 480, 484, 498, 517, 536, 543, 560, 566, 608, 639, 640, 661, 668, 690, 731, 734, 741, 764, 840, 888, 889, 897, 950, 987, 1023, 1074, 1112, 1167, 1193, 1225, 1232, 1248, 1251, 1309, 1313, 1411, 1432, 1455, 1553, 1633, 1636, 1670, 1674, 3188, 3194, 3195, 3204, 3430, 3437, 3554, 3556], "q = (1/2, 1/2, 1/2)": [63, 76, 83, 94, 111, 113, 134, 140, 143, 161, 162, 187, 188, 197, 208, 229, 239, 259, 267, 291, 294, 314, 337, 340, 349, 362, 366, 382, 398, 422, 431, 444, 466, 479, 490, 516, 517, 528, 540, 552, 578, 612, 624, 654, 662, 668, 689, 724, 739, 752, 755, 840, 879, 883, 905, 940, 987, 1022, 1076, 1110, 1160, 1185, 1224, 1234, 1253, 1256, 1309, 1313, 1411, 1432, 1453, 1553, 1634, 1640, 1666, 1674, 3192, 3195, 3197, 3202, 3425, 3434, 3556, 3556], "q = (1/2, 1/2, 0)": [71, 72, 92, 98, 104, 109, 134, 135, 139, 153, 165, 181, 184, 200, 220, 236, 242, 250, 263, 281, 305, 315, 334, 338, 348, 360, 373, 375, 403, 419, 436, 451, 462, 482, 486, 504, 522, 534, 556, 561, 567, 605, 643, 647, 656, 663, 688, 727, 740, 742, 763, 838, 882, 882, 906, 937, 984, 1029, 1072, 1110, 1163, 1184, 1222, 1227, 1253, 1259, 1311, 1314, 1413, 1432, 1451, 1553, 1632, 1640, 1667, 1674, 3188, 3193, 3196, 3211, 3427, 3432, 3555, 3556], "q = (1/2, 0, 0)": [73, 77, 91, 100, 103, 124, 124, 144, 147, 150, 154, 190, 201, 212, 213, 225, 237, 245, 256, 272, 302, 311, 314, 340, 354, 359, 379, 385, 407, 425, 437, 456, 459, 475, 478, 506, 513, 542, 546, 562, 567, 603, 628, 653, 661, 668, 688, 730, 739, 744, 754, 840, 885, 896, 903, 943, 983, 1027, 1072, 1111, 1171, 1193, 1223, 1227, 1248, 1255, 1309, 1313, 1412, 1433, 1450, 1552, 1633, 1637, 1666, 1677, 3191, 3194, 3196, 3201, 3430, 3439, 3555, 3556]}, "dispersion_cm-1": {"(ζ, 0, 0)": {"ζ = 0": [0, 0, 0, 72, 86, 118, 122, 140, 149, 162, 178, 185, 190, 199, 216, 244, 248, 248, 281, 300, 300, 325, 336, 344, 357, 366, 378, 385, 386, 419, 426, 449, 459, 482, 484, 500, 509, 541, 543, 562, 564, 607, 622, 631, 669, 674, 691, 731, 745, 759, 787, 838, 887, 888, 907, 909, 983, 1025, 1080, 1111, 1157, 1184, 1222, 1230, 1255, 1256, 1316, 1317, 1412, 1433, 1450, 1556, 1632, 1642, 1670, 1681, 3191, 3194, 3195, 3195, 3420, 3449, 3552, 3555], "ζ = 1/4": [44, 57, 75, 90, 96, 112, 130, 133, 146, 159, 168, 189, 197, 202, 205, 239, 245, 250, 269, 282, 299, 315, 327, 344, 359, 362, 374, 387, 404, 420, 431, 452, 459, 476, 481, 501, 513, 541, 543, 561, 569, 605, 624, 641, 665, 672, 690, 731, 744, 750, 771, 839, 884, 893, 901, 932, 983, 1026, 1076, 1111, 1164, 1188, 1223, 1229, 1251, 1256, 1313, 1315, 1412, 1433, 1450, 1554, 1632, 1639, 1668, 1679, 3191, 3194, 3196, 3199, 3424, 3445, 3553, 3556], "ζ = 1/2": [73, 77, 91, 100, 103, 124, 124, 144, 147, 150, 154, 190, 201, 212, 213, 225, 237, 245, 256, 272, 302, 311, 314, 340, 354, 359, 379, 385, 407, 425, 437, 456, 459, 475, 478, 506, 513, 542, 546, 562, 567, 603, 628, 653, 661, 668, 688, 730, 739, 744, 754, 840, 885, 896, 903, 943, 983, 1027, 1072, 1111, 1171, 1193, 1223, 1227, 1248, 1255, 1309, 1313, 1412, 1433, 1450, 1552, 1633, 1637, 1666, 1677, 3191, 3194, 3196, 3201, 3430, 3439, 3555, 3556]}, "(0, ζ, 0)": {"ζ = 0": [0, 0, 0, 72, 86, 118, 122, 141, 149, 163, 178, 186, 190, 199, 217, 244, 248, 250, 283, 295, 300, 325, 334, 344, 357, 360, 373, 385, 385, 419, 426, 449, 459, 482, 484, 500, 509, 541, 543, 562, 566, 607, 622, 628, 669, 679, 695, 731, 745, 753, 787, 837, 881, 887, 897, 909, 983, 1030, 1080, 1112, 1149, 1157, 1226, 1230, 1256, 1269, 1316, 1317, 1412, 1433, 1457, 1556, 1632, 1642, 1670, 1698, 3193, 3194, 3195, 3214, 3420, 3440, 3552, 3560], "ζ = 1/4*": [21, 40, 53, 81, 90, 117, 124, 141, 144, 159, 173, 185, 194, 204, 218, 237, 245, 247, 279, 283, 298, 320, 335, 345, 359, 363, 375, 385, 390, 424, 430, 448, 462, 480, 487, 501, 508, 536, 541, 558, 566, 604, 624, 636, 666, 676, 691, 728, 746, 756, 785, 838, 878, 888, 899, 911, 983, 1030, 1079, 1111, 1150, 1157, 1225, 1230, 1255, 1268, 1316, 1319, 1412, 1433, 1457, 1556, 1633, 1642, 1670, 1698, 3192, 3195, 3197, 3214, 3420, 3440, 3551, 3560], "ζ = 1/2": [33, 60, 75, 87, 104, 116, 126, 140, 143, 157, 165, 182, 184, 212, 224, 232, 240, 246, 260, 282, 298, 317, 336, 346, 363, 364, 376, 384, 394, 431, 434, 446, 464, 482, 487, 504, 505, 530, 537, 556, 564, 602, 629, 642, 667, 669, 688, 725, 747, 759, 783, 839, 876, 889, 902, 912, 984, 1031, 1078, 1111, 1152, 1157, 1225, 1230, 1255, 1268, 1316, 1322, 1412, 1433, 1457, 1555, 1634, 1643, 1669, 1698, 3192, 3195, 3198, 3214, 3420, 3440, 3551, 3560]}, "(0, 0, ζ)": {"ζ = 0": [0, 0, 0, 72, 86, 117, 122, 139, 149, 163, 178, 185, 190, 199, 216, 240, 244, 248, 275, 297, 300, 325, 336, 344, 357, 359, 373, 385, 387, 416, 426, 449, 459, 484, 494, 509, 529, 539, 543, 562, 565, 607, 622, 641, 669, 676, 694, 731, 745, 756, 787, 835, 883, 887, 895, 909, 983, 1038, 1080, 1117, 1141, 1157, 1230, 1230, 1254, 1256, 1316, 1317, 1412, 1433, 1472, 1556, 1632, 1642, 1670, 1683, 3187, 3194, 3194, 3195, 3420, 3428, 3552, 3554], "ζ = 1/4*": [13, 32, 56, 73, 96, 117, 118, 138, 150, 162, 173, 182, 191, 197, 215, 241, 244, 250, 271, 293, 305, 320, 329, 348, 358, 365, 373, 385, 389, 414, 424, 447, 460, 487, 496, 506, 529, 536, 541, 557, 567, 614, 623, 640, 668, 677, 693, 731, 744, 757, 784, 838, 881, 890, 895, 909, 984, 1036, 1081, 1116, 1142, 1157, 1227, 1232, 1255, 1257, 1314, 1317, 1411, 1435, 1470, 1556, 1632, 1641, 1670, 1684, 3188, 3193, 3194, 3194, 3420, 3428, 3551, 3554], "ζ = 1/2": [26, 54, 59, 80, 106, 115, 131, 141, 148, 156, 170, 174, 187, 196, 219, 237, 246, 256, 262, 289, 314, 318, 320, 352, 358, 369, 373, 386, 391, 411, 421, 445, 460, 494, 499, 500, 522, 537, 543, 554, 568, 618, 624, 639, 667, 678, 692, 731, 743, 759, 782, 841, 879, 892, 894, 908, 985, 1034, 1082, 1116, 1142, 1157, 1225, 1232, 1257, 1257, 1315, 1316, 1411, 1437, 1468, 1556, 1632, 1641, 1669, 1685, 3190, 3191, 3194, 3194, 3420, 3428, 3551, 3554]}}, "density_of_states": {"bin_width_cm-1": 200, "percent_of_modes": [16, 18, 15, 12, 7, 6, 7, 5, 5, 0, 0, 0, 0, 0, 0, 4, 1, 5]}, "mean_frequency_cm-1": 918, "mean_frequency_by_element_cm-1": {"Li": 360, "H": 1683, "C": 885, "O": 489, "S": 659}, "debye_temperature_of_the_mean_frequency_K": 1761, "widest_gap_cm-1": 1482, "branch_groups": [{"branches": 33, "range_cm-1": [0, 467], "kinetic_energy_percent": {"O": 57, "Li": 17, "C": 14}}, {"branches": 8, "range_cm-1": [474, 578], "kinetic_energy_percent": {"O": 48, "H": 23, "C": 17}}, {"branches": 6, "range_cm-1": [602, 700], "kinetic_energy_percent": {"H": 33, "C": 28, "O": 23, "S": 15}}, {"branches": 4, "range_cm-1": [724, 789], "kinetic_energy_percent": {"H": 51, "C": 37}}, {"branches": 1, "range_cm-1": [835, 841], "kinetic_energy_percent": {"C": 42, "O": 40, "H": 16}}, {"branches": 4, "range_cm-1": [873, 950], "kinetic_energy_percent": {"H": 79, "C": 16}}, {"branches": 1, "range_cm-1": [983, 988], "kinetic_energy_percent": {"C": 56, "O": 42}}, {"branches": 1, "range_cm-1": [1022, 1044], "kinetic_energy_percent": {"O": 79, "S": 11}}, {"branches": 1, "range_cm-1": [1072, 1083], "kinetic_energy_percent": {"O": 54, "C": 23, "S": 21}}, {"branches": 1, "range_cm-1": [1110, 1121], "kinetic_energy_percent": {"C": 49, "H": 38}}, {"branches": 2, "range_cm-1": [1140, 1195], "kinetic_energy_percent": {"O": 56, "S": 41}}, {"branches": 2, "range_cm-1": [1219, 1235], "kinetic_energy_percent": {"H": 46, "C": 37, "O": 12}}, {"branches": 2, "range_cm-1": [1245, 1278], "kinetic_energy_percent": {"O": 49, "S": 38}}, {"branches": 2, "range_cm-1": [1309, 1322], "kinetic_energy_percent": {"C": 70, "H": 15, "O": 13}}, {"branches": 1, "range_cm-1": [1410, 1413], "kinetic_energy_percent": {"C": 84, "H": 15}}, {"branches": 1, "range_cm-1": [1432, 1437], "kinetic_energy_percent": {"H": 71, "C": 24}}, {"branches": 1, "range_cm-1": [1450, 1481], "kinetic_energy_percent": {"C": 66, "H": 25}}, {"branches": 1, "range_cm-1": [1552, 1556], "kinetic_energy_percent": {"H": 49, "C": 47}}, {"branches": 2, "range_cm-1": [1631, 1643], "kinetic_energy_percent": {"C": 85, "H": 13}}, {"branches": 2, "range_cm-1": [1666, 1699], "kinetic_energy_percent": {"H": 90}}, {"branches": 4, "range_cm-1": [3181, 3238], "kinetic_energy_percent": {"H": 93}}, {"branches": 2, "range_cm-1": [3419, 3457], "kinetic_energy_percent": {"H": 94}}, {"branches": 2, "range_cm-1": [3550, 3567], "kinetic_energy_percent": {"H": 95}}], "zero_point_energy_meV_per_atom": 170.7, "vibrational_free_energy_meV_per_atom": {"50 K": 171, "100 K": 170, "200 K": 164, "298 K": 155, "600 K": 101, "1000 K": -12}, "vibrational_entropy_J_per_K_mol_atoms": {"50 K": 0.9, "100 K": 2.9, "200 K": 7.4, "298 K": 11.6, "600 K": 22.1, "1000 K": 32.0}, "isochoric_heat_capacity_J_per_K_mol_atoms": {"50 K": 1.7, "100 K": 4.4, "200 K": 8.9, "298 K": 12.1, "600 K": 17.7, "1000 K": 20.8}, "isochoric_specific_heat_at_298_K_J_per_g_K": 1.07, "mean_on_site_force_constant_N_per_m": {"Li": 58, "H": 251, "C": 763, "O": 444, "S": 1186}, "rms_displacement_along_one_axis_at_298_K_Å": null, "rms_displacement_along_one_axis_at_0_K_Å": null, "rms_displacement_by_axis_at_298_K_Å": null}, "ground_state": {"method": "r²SCAN+rVV10", "program": "dft", "energy_above_hull_meV_per_atom": 126, "magnetic_order": "none"}, "notes_on_the_results": {"notes": ["No mode is imaginary at the wavevectors that were calculated. Between them the interpolation dips to 8i cm⁻¹ in a few modes, which is probably its own error.", "The zone's boundary is listed only where a wave doubles the cell. The softest mode there has 64% of its kinetic energy on O and 23% on S.", "The displacements are unsettled and may be far off, and the sums at 50 to 200 K are less sure than the rest, since they rest on the longest waves, which the interpolation makes too soft.", "A mode at Γ or on the zone's boundary is too soft, beside the calculation's noise, to be sure of its frequency or that it's real.", "The dispersion's lines are in the reciprocal axes of the conventional cell, and run from Γ up to the wave that doubles the primitive cell. A point with * is interpolated, which is least sure for the lowest branches, and can make a real mode imaginary. At ζ = 0 the longitudinal modes have their shift for that direction. Here the interpolation may well make the lowest modes too soft."]}, "run_times": {"this_property": ["r²SCAN+rVV10 single point, 547 runs: from 8 s (28 atoms, 96 k-points) to 97 s (112 atoms, 24 k-points) on 16 vCPUs, summing to 5.7 h.", "r²SCAN DFPT permittivity and Born charges with their ground state (28 atoms, 40 k-points, further k-points of its own for the field's response): 17 s on 16 vCPUs (AMD EPYC).", "phonopy, phonon spectrum and thermal properties from given force constants (28 atoms): 11 s on 4 vCPUs (AMD EPYC).", "phonopy, phonon density of states from given force constants (28 atoms): 4 s on 4 vCPUs (AMD EPYC).", "phonopy, phonon dispersion from given force constants (28 atoms): 1 s on 4 vCPUs (AMD EPYC).", "Together these used 92 vCPU-hours."]}}